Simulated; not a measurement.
{"formula": "HoIr2Si2", "space_group": "P4/nmm", "property": "surface energy and work function", "of": {"face": "(1 0 0)", "termination": "HoIr2Si2, with HoIr2Si2 at 2.05 Å beneath it as cut"}, "method": {"name": "r²SCAN on a slab", "program": "our DFT code", "known_error": "In our r²SCAN tests, work functions were 0.2 eV too low on average and up to 0.7 (37 faces of 16 crystals), and five elements' mean surface energies within 21% of measurement; compounds' are untested."}, "notes": ["The surface stress is rough: in our test on one face of a metal, it went from 0.8 to 1.9 N/m with the mesh and the thickness.", "The cut breaks 14.9 Ho–Ir (3.11 to 3.22 Å), 14.9 Ho–Si (3.14 to 3.17 Å), 10.0 Ir–Si (2.41 Å) and 5.0 Ir–Ir (2.89 Å) bonds per nm², for the two new faces together.", "The slab is bare and stoichiometric. A learned potential (PET-OMat) chose its cut and starting positions, from which r²SCAN relaxed it. A reconstruction may have been missed, and no other thickness was tried.", "The values leave out spin–orbit coupling.", "The remaining notes are on the crystal's structure and ground state.", "A real form can lie above another if it is made at high pressure or temperature. DFT can also misrank two forms, as r²SCAN puts rutile above anatase, and hcp Co above bcc.", "Ho is calculated as trivalent, with its 4f electrons held in the core, so their moment and levels are left out. Its PAW file is pslibrary's, regenerated with an added f projector that was set by agreement with VASP.", "The ground state's values with spin–orbit coupling are our DFT code's without it, plus the changes that VASP finds in r²SCAN, since our DFT code can't add it with our PAW files that hold 4f electrons in the core."], "caution": "The crystal's structure or ground state is in some doubt; see the notes after the results.", "values": {"surface_energy_J_per_m2": 1.89, "work_function_eV": 4.37, "tensile_surface_stress_averaged_over_directions_N_per_m": 2.4, "outer_atoms_move_out_from_slab_middle_A": {"Ho": -0.23, "Ir": {"least": -0.21, "greatest": 0.14}, "Si": 0.06}}, "structure": {"origin_choice": 2, "cell": {"a": 4.093, "c": 9.807}, "sites": [["Ho", "2c", 0.25, 0.25, 0.2536], ["Ir", "2a", 0.75, 0.25, 0], ["Ir", "2c", 0.25, 0.25, 0.6296], ["Si", "2b", 0.75, 0.25, 0.5], ["Si", "2c", 0.25, 0.25, 0.8693]], "relaxed_in": "r²SCAN", "starting_structure": "a calculated one from the Materials Project", "slab": {"atoms": 30, "thickness_A": 12.3, "surface_cell": {"a": 4.09, "b": 9.81, "gamma": 90.0}}}, "ground_state": {"method": "r²SCAN", "program": "our DFT code", "energy_above_hull_meV_per_atom": 29, "magnetic_order_without_4f_moments": "none"}, "notes_on_the_results": {"notes": ["The remaining notes are on the crystal's structure and ground state.", "The crystal lies 29 meV per atom above another structure of this formula, one from the Materials Project in space group I4/mmm."]}, "run_times": {"this_property": ["The learned potential PET-OMat, first guess at the structure, which DFT may not use (10 atoms): 13 s on 4 vCPUs (AMD EPYC).", "The learned potential PET-OMat, screening and relaxations of candidate slabs, 4 runs (at most 112 atoms): from 46 s (1 face) to 5.7 min (13 faces) on 16 vCPUs (AMD EPYC), summing to 8.8 min.", "Our DFT code, r²SCAN relaxation in a fixed cell, 5 runs (cell with vacuum): from 34 s (20 atoms, 81 k-points, 5 steps) to 2.4 min (30 atoms, 36 k-points, 5 steps) on 16 vCPUs (Intel Xeon), summing to 6.9 min.", "Our DFT code, r²SCAN single point, 9 runs: from 14 s (10 atoms, 1,372 k-points) to 1.8 min (30 atoms, 84 k-points, cell with vacuum) on 16 vCPUs, summing to 6.7 min.", "Together these used 6.0 vCPU-hours.", "These runs were for 5 cuts of its faces together."]}}